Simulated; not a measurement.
{"formula": "Hf3Ge2", "space_group": "P4/mbm", "property": "relaxed structure and ground state", "method": {"name": "BLYP", "program": "dft", "in_general": "The crystal is relaxed with density functional theory in a plane-wave PAW code, using BLYP, a GGA functional, with spin. DFT starts from a learned potential's guess (PET-MAD or PET-OMat) where that lies near the starting structure, and from the starting structure too where the guess goes far. A few collinear magnetic orders are tried wherever a moment survives, and the relaxation keeps the starting symmetry unless such an order lowers it. All this is at 0 K, for perfectly ordered crystals, without zero-point energy, spin–orbit coupling, a Hubbard U or long-range dispersion forces."}, "structure": {"cell": {"a": 7.246, "c": 3.765}, "sites": [["Hf", "2a", 0, 0, 0], ["Hf", "4h", 0.169, 0.669, 0.5], ["Ge", "4g", 0.3669, 0.8669, 0]], "relaxed_in": "BLYP", "starting_structure": "a calculated one from the Materials Project", "before_relaxation": {"space_group": "P4/mbm", "cell": {"a": 7.1, "c": 3.701}, "sites": [["Hf", "2a", 0, 0, 0], ["Hf", "4h", 0.17, 0.67, 0.5], ["Ge", "4g", 0.3695, 0.8695, 0]]}}, "values": {"volume_Å3_per_atom": 19.77, "density_g_per_cm3": 11.44, "formation_energy_eV_per_atom": -0.516, "band_gap_eV": 0.0, "magnetic_order": "none"}, "notes_on_the_results": {"notes": ["Relaxed Hf₃Ge₂: space group P4/mbm, 10 atoms in the primitive cell, 19.77 Å³ per atom, 11.44 g/cm³", "Neighbours: Hf1 has 4 Ge at 2.83 Å and 10 Hf (8 at 3.29 and 2 at 3.77 Å). Hf2 has 6 Ge (2 at 2.77 and 4 at 2.90 Å) and 5 Hf (4 at 3.29 and 1 at 3.46 Å). Ge has 1 Ge at 2.73 Å and 8 Hf (2 at 2.77, 2 at 2.83 and 4 at 2.90 Å).", "Formation energy: −0.516 eV per atom, from hcp Hf (space group P6_3/mmc) and Ge (space group Fd-3m).", "Magnetism: no moments. No lower state came from starting with parallel or opposed spins.", "Band gap (BLYP): none, so it is a metal. The density of states at the Fermi level, averaged over about 0.1 eV, is 0.77 per eV per atom."]}, "run_times": {"this_calculation": ["BLYP single point, 11 runs: from 6 s (10 atoms, 160 k-points, light settings) to 31 s (20 atoms, 96 k-points, spin-polarised, light settings) on 4 vCPUs (AMD EPYC), summing to 2.6 min.", "BLYP single point (20 atoms, 96 k-points, spin-polarised, light settings): 13 s on 16 vCPUs (Intel Xeon).", "BLYP relaxation (10 atoms, 192 k-points, 6 steps): 13 s on 4 vCPUs (AMD EPYC).", "BLYP single point with band energies (10 atoms, 216 k-points, bands at 138 k-points): 20 s on 4 vCPUs (AMD EPYC).", "Together these used 16 vCPU-minutes."]}}